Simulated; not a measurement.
{"formula": "RbBiGeO4", "space_group": "P2_1/m", "property": "refractive index and optical absorption", "method": {"name": "r²SCAN by independent particles, moved to HSE06's gap, without excitons, local fields, phonons or spin–orbit coupling", "program": "dft", "known_error": "In our tests on 54 crystals with direct gaps over 1.2 eV, it missed the refractive index measured below the gap by 3% on average, while Abbe numbers were about a quarter too high, and absorption near the edge was often only half the measured."}, "notes": ["If p, d or f levels of Bi form a band edge, spin–orbit coupling mixes them, which can brighten a weak or forbidden transition, though not one that parity forbids, and can shrink the spread between polarisations.", "The onsets share the error of HSE06's gap. In our tests on 56 compounds of Tl, Pb or Bi, HSE06 without spin–orbit coupling missed the measured gap by 0.5 eV on average, and was usually too wide.", "Coordinates of k are in the reciprocal axes of the conventional cell.", "The remaining notes are on the crystal's structure and ground state.", "With spin–orbit coupling a gap in r²SCAN is usually too narrow, so it needn't be nearer the real one than the gap without."], "caution": "Some of these results are doubtful; see the notes after them.", "structure": {"cell": {"a": 6.303, "b": 5.892, "c": 7.606, "beta": 110.43}, "sites": [["Rb", "2e", 0.1987, 0.25, 0.4569], ["Bi", "2e", 0.2769, 0.25, 0.9864], ["Ge", "2e", 0.7652, 0.25, 0.8238], ["O", "2e", 0.9288, 0.25, 0.683], ["O", "2e", 0.9726, 0.25, 0.0555], ["O", "4f", 0.4132, 0.5119, 0.1974]], "relaxed_in": "r²SCAN", "starting_structure": "a calculated one from the Alexandria database"}, "values": {"refractive_index_at_long_wavelengths": 1.83, "electronic_permittivity": 3.33, "refractive_index_at_589_nm": 1.87, "refractive_index_at_589_nm_by_polarisation": {"along c": 1.84, "along b": 1.85, "perpendicular to the bc plane": 1.91}, "birefringence_at_long_wavelengths": 0.056, "birefringence_at_589_nm": 0.065, "abbe_number": 27, "onset_of_direct_absorption_at_1_per_μm_eV": 4.57, "onset_above_band_gap_eV": 0.03, "onset_of_direct_absorption_at_10_per_μm_eV": 5.03, "direct_absorption_at_589_nm_per_μm": 0, "efficiency_of_an_ideal_solar_cell_0.5_μm_thick_by_direct_absorption_percent": 0.0}, "ground_state": {"method": "r²SCAN", "program": "dft", "energy_above_hull_meV_per_atom": 25, "magnetic_order": "none"}, "notes_on_the_results": {"notes": ["Every transition is moved up by 0.77 eV, which makes the least direct gap 4.57 eV, as in HSE06. The band gap in HSE06 is 4.54 eV, and without phonons nothing is absorbed between the two.", "The transition across r²SCAN's least direct gap, at a point near k = (0.5, 0.34, 0), is weak: its Kane energy 2|p|²/m is 0.50 eV, as a mean over polarisations. The first transition at that point whose mean Kane energy is 1 eV or more lies 1.59 eV higher.", "Some polarisation reaches 1 per μm at 4.57 eV, and at 4.90 eV all of them do, a spread of 0.33 eV. The first polarisation lies at 6° from a and the last nearly perpendicular to the ab plane, 90° apart.", "Up to 12 eV, the mean ε₂, smoothed by 0.1 eV, has peaks of 3.9 at 6.6 eV and 3.2 at 7.8 eV.", "Spin–orbit coupling, which is left out, narrows the least direct gap by 0.40 eV, and may move the onsets by as much.", "The remaining notes are on the crystal's structure and ground state.", "Without spin–orbit coupling, a wide gap in r²SCAN of an oxide of Bi is typically within about 10% of the measured edge of absorption."]}, "run_times": {"this_property": ["HSE06 single point with band energies (14 atoms, 24 k-points, bands at 8 k-points): 19 s on 16 vCPUs (Intel Xeon).", "r²SCAN single point with independent-particle optics (14 atoms, 72 k-points, 36-point k-mesh for the optics, 114 bands, k·p interpolation between the k-points): 40 s on 4 vCPUs (AMD EPYC).", "r²SCAN single point with independent-particle optics (14 atoms, 72 k-points, 1 k-point for the optics, 28 empty bands): 18 s on 4 vCPUs (AMD EPYC).", "Together these used 8.9 vCPU-minutes."]}}